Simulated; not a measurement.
{"series": "Guests put into the same voids of amorphous Hf₄₁Si₁₁N₄₈, in which only the guest changes", "guest": "Zn", "host": "amorphous Hf₄₁Si₁₁N₄₈", "what": "One extra Zn atom, put in turn into each cell's roomiest void and the roomiest that lies 4.5 Å or more from that, and the lowest way that was found out of the place in which it comes to rest. That can be the site of a host atom, which it has pushed away. These are single hops, often uphill or with neighbours moving too, and not a path across the film.", "method": "Plane-wave PAW DFT in our DFT code, in neutral cells at the host's own lattice, with a Gaussian smearing of 0.1 eV and no vibrational terms. r²SCAN relaxed the atoms to about 0.025 eV/Å, and ran climbing-image elastic bands to 0.06, at the one k-point (¼, ¼, ¼) and without the program's default test that a top has only one unstable direction. Its energies are single points with a search for lower electronic states, on a shifted 2×2×2 mesh, with a smooth cutoff centred on 510 eV, and are extrapolated to no smearing. PBEsol and RPBE have the same structures, scaled to the host's volume in that functional, with no relaxation or search of their own, so a very low barrier can come out negative. They start from r²SCAN's state, or for a foreign guest from V to Ni afresh, with a moment on it.", "search": "The learned potential PET-MAD-S 1.6 let the guest fall, up to six times, to any lower state that it found within 2 Å or behind a barrier under 0.3 eV. It then pulled it in up to 16 directions until it rested in a well 2 Å or more away, and relaxed up to six of those paths. r²SCAN ran up to four of the lowest. From r²SCAN's start, another learned potential then made bands to up to 32 points around the guest, and r²SCAN ran up to three of the lowest. Where r²SCAN met a lower start, both searches proposed again from there, for up to six rounds in all. r²SCAN's lowest band from the last start that moves the guest 1.8 Å or more is given, with any that ends in a well preferred.", "definitions": "The solution energy is the cell's with the guest, less the host's and that of an atom of the guest's element. Where the host relaxed to a lower state once the guest was taken out, that state is the reference (host_settled_by_eV). The barrier is the path's top over its start, and the top over the element is the sum of those two. Any settling of the glass along the path counts in its top and end. An element's reference is its crystal, relaxed in each functional: hexagonal close-packed Zn. A rate is (kT/h) exp(−barrier/kT), with that prefactor assumed, for a guest that is already at the start. It ignores the hop back, and so is no rate of diffusion. Neighbours lie within 0.45 Å of the sum of the two covalent radii. Charges and volumes are Bader's, and are null where the program warned of unstable basins at or beside the guest, and for Be, whose charges proved erratic. Moments are Hirshfeld's, and in a host that is otherwise no magnet a small one on the cell alone may be an artefact. atoms_near lists those within 3.6 Å of the guest, by their x, y and z from it in Å. band is at the one k-point, and gives each image's distance of the guest from its start in Å, and its energy in eV. Of the other bands, an unfinished one was usually stopped as too high, so its top is no saddle, and one to no well ends under 0.05 eV below its top. band's_warnings are the program's own codes. estimated_change_at_a_relaxed_volume_eV comes from the pressures and the bulk modulus, and isn't included in any value.", "lab_check": "This missed its check. It rests on three loose measurements of Cu's activation energy, with a mark of 25% on average. The last probably includes the energy of solution, and our mean top over the element is 58% under it. We found no value that we could use for amorphous Ta–N, Ta–Si–N, Ti–Si–N, W–N or a carbide. In 32 scored cases in metallic glasses the same barrier was on average 53% off, and too low in all. So these single hops' barriers and rates shouldn't be taken for those of long-range diffusion. No solution energy was checked.", "known_errors": "Sites differ, so in nitrides and carbides a case's mean solution energy has a standard error of about 0.24 eV (34% of its typical size), and its mean barrier one of 0.23 eV (18%). In other hosts those are 0.16 eV (26%) and 0.18 eV (16%). A missed path leaves a barrier too high, and a missed site leaves a solution energy too high and usually its barrier too low. A settling of the glass that no run exposed counts as binding, and leaves a solution energy too low. The later rounds of the search lowered the first round's top by over 0.1 eV in 161 of 791 voids. In 5% of hops the motion across the top is chiefly the host's, so the barrier of the guest's own step may differ. In 15 cases, a search twice as hard from another seed moved 90 solution energies by a mean of 0.24 eV (31% of their mean size): 22 down and 14 up by over 0.1 eV, and at worst by 2.0. It moved 88 barriers by a mean of 0.29 eV (22% of their mean size): 22 down and 24 up by over 0.1 eV, and at worst by 2.5. It moved those 15 cases' mean barriers by a mean of 0.16 eV (12% of their mean size). Going from the one k-point to the mesh moved 1309 barriers of voids and vacancies by a mean of 0.05 eV (5% of their mean size), and a 3×3×3 mesh then moved 16 voids' barriers by a mean of 0.02 eV (1% of their mean size). VASP's r²SCAN, on the same structures, differed from 23 barriers by a mean of 0.005 eV (0.5% of their mean size). The test of a top's order left 13 voids' barriers unchanged, 12 of them in metallic glasses. Three more, in trial cells of nitrides, gave no comparison, as the repeat found a lower start. No larger cell was tried.", "the_host": {"cells": "3 periodic cells with no surface, chosen from four or five for a low energy and no strong Bragg peak, though so small a cell can be partly ordered or demixed. Learned potentials quenched them from the melt (NEP89, under 1 GPa, at about 600 K/ps; PET-MAD-S 1.6 at about 300 K/ps), with springs to keep hot anions from pairing. The learned PET-MAD-S 1.6 annealed each briefly and kept whichever of 430 or more local disturbances, swaps of unlike atoms among them, lowered it, and r²SCAN relaxed it to about zero stress. Such a glass can still settle further, and a deposited film can be more porous, less pure or crystalline.", "atoms_in_a_cell": {"Hf": 46, "N": 54, "Si": 12}, "in_r²SCAN_without_spin": {"density_g_cm3": 9.89, "one_cell's_rough_bulk_modulus_GPa": 170, "states_at_the_Fermi_level_per_eV_and_atom": 0.15, "mean_Bader_charges_e": {"Hf": 2.19, "N": -1.85, "Si": -0.09}}}, "over_the_voids": {"top_over_the_element_eV": {"count": 6, "mean": {"r²SCAN": 1.78, "PBEsol": 1.57, "RPBE": 1.79}, "r²SCAN's_range": [1.22, 2.31], "r²SCAN's_standard_error": 0.14, "methods'_agreement_beyond_0.05_eV": {"on_each_member's_sign": {"agree": 6, "disagree": 0}, "on_each_pair's_order": {"agree": 12, "disagree": 2, "too_close_to_tell": 1}}}}, "voids": [{"cell": 1, "took_the_site_of_a_host_atom": "Si", "top_over_the_element_eV": {"r²SCAN": 1.22, "PBEsol": 1.03, "RPBE": 1.23}, "in_r²SCAN": {"start's_distance_from_the_void_Å": 2.1, "at_the_start": {"neighbours": {"Hf": {"count": 5, "shortest_Å": 2.97, "mean_Å": 3.15}, "N": {"count": 1, "shortest_Å": 1.93, "mean_Å": 1.93}, "Si": {"count": 3, "shortest_Å": 2.37, "mean_Å": 2.5}}, "charge_e": 0.25, "volume_Å³": 16.4, "moment_μB": 0.0}, "host_atoms_displaced_over_1_Å_at_the_start": {"Hf": 1, "Si": 1}, "rise_in_the_cell's_pressure_on_insertion_GPa": 0.55, "estimated_change_at_a_relaxed_volume_eV": {"solution_energy": -0.01, "barrier": -0.01}, "at_the_top": {"neighbours": {"Hf": {"count": 5, "shortest_Å": 2.9, "mean_Å": 3.11}, "N": {"count": 1, "shortest_Å": 1.94, "mean_Å": 1.94}, "Si": {"count": 3, "shortest_Å": 2.35, "mean_Å": 2.45}}, "charge_e": 0.25, "volume_Å³": 15.8, "moment_μB": 0.0, "cell's_moment_μB": 0.2, "atoms_near": "N 0.48 1.67 0.87; Si -0.76 -2.02 0.93; Si -0.65 -0.20 -2.37; Si 2.08 -1.30 0.66; Hf 0.63 -2.44 -1.43; Hf 2.51 1.24 1.34; Hf 0.95 2.90 -0.71; Hf -0.39 1.51 2.74; N 0.90 -0.71 -2.95; Hf -2.85 -1.31 -0.92; N -1.37 -1.89 -2.60; N 2.87 1.92 -0.61"}, "moving_most_across_the_top": "Si, 2.5 Å from the guest", "at_the_end": {"neighbours": {"Hf": {"count": 5, "shortest_Å": 2.86, "mean_Å": 3.05}, "Si": {"count": 4, "shortest_Å": 2.37, "mean_Å": 2.45}}, "charge_e": -0.28, "volume_Å³": 16.0, "moment_μB": 0.0}, "jump_Å": 2.62, "neighbours_left_behind": 5, "other_atoms_that_moved_over_1_Å": ["Si 2.2"], "band": [[0.0, 0.0], [0.1, 0.01], [0.2, 0.38], [0.3, -0.04], [0.4, -0.04], [0.4, -0.35], [0.9, -0.16], [1.6, 0.25], [2.4, 0.11], [2.5, 0.13], [2.6, -0.16]], "band's_warnings": ["neb_end_point"], "other_bands'_tops_eV": ["0.45", "0.45", "0.45"], "moved_with_spin": false, "rise_in_the_cell's_pressure_from_start_to_top_GPa": 0.24}}, {"cell": 1, "took_the_site_of_a_host_atom": "Si", "in_r²SCAN": {"start's_distance_from_the_void_Å": 2.4, "at_the_start": {"neighbours": {"Hf": {"count": 5, "shortest_Å": 2.84, "mean_Å": 2.94}, "Si": {"count": 3, "shortest_Å": 2.42, "mean_Å": 2.47}}, "charge_e": -0.59, "volume_Å³": 19.3, "moment_μB": 0.0, "atoms_near": "Si 2.01 -1.35 0.11; Si 0.59 1.19 -2.08; Si -0.38 -1.00 -2.28; Hf -2.46 1.30 -0.57; Hf -1.00 1.42 2.32; Hf 1.64 0.13 2.39; Hf 1.72 2.35 0.32; Hf 0.07 -2.92 1.16; N -0.32 -0.26 3.33; N 0.81 2.36 2.31; N -1.96 -2.94 0.50"}, "host_atoms_displaced_over_1_Å_at_the_start": {"Si": 2}, "rise_in_the_cell's_pressure_on_insertion_GPa": 0.74, "estimated_change_at_a_relaxed_volume_eV": {"solution_energy": -0.02, "barrier": -0.08}, "at_the_top": {"neighbours": {"Hf": {"count": 5, "shortest_Å": 2.45, "mean_Å": 3.03}, "Si": {"count": 3, "shortest_Å": 2.18, "mean_Å": 2.51}}, "charge_e": -0.54, "volume_Å³": 19.4, "moment_μB": 0.0, "atoms_near": "Si 2.10 -0.46 -0.35; Hf -2.43 0.35 0.04; Si 0.08 -1.88 -1.78; Si -0.91 0.94 -2.42; Hf -0.68 0.40 2.81; Hf 2.34 1.63 1.09; N 0.85 2.93 0.09; Hf -1.07 3.10 -0.66; N 1.22 1.19 2.92; Hf 1.92 -1.01 2.61; N -2.64 0.47 2.17"}, "moving_most_across_the_top": "the guest", "at_the_end": {"neighbours": {"Hf": {"count": 5, "shortest_Å": 2.54, "mean_Å": 2.83}, "N": {"count": 1, "shortest_Å": 2.06, "mean_Å": 2.06}, "Si": {"count": 2, "shortest_Å": 2.24, "mean_Å": 2.43}}, "charge_e": -0.36, "volume_Å³": 16.4, "moment_μB": 0.0}, "jump_Å": 2.07, "neighbours_left_behind": 4, "other_atoms_that_moved_over_1_Å": ["Si 1.8"], "band": [[0.0, 0.0], [0.3, 0.46], [0.4, 0.87], [0.4, 1.17], [1.3, 1.54], [1.8, 1.47], [2.1, 1.31]], "other_bands'_tops_eV": ["1.54", "1.54", "1.69", "2.41 (unfinished)", "2.48 (unfinished)"], "moved_with_spin": false, "rise_in_the_cell's_pressure_from_start_to_top_GPa": 1.05}}, {"cell": 2, "top_over_the_element_eV": {"PBEsol": 1.62, "RPBE": 1.88}, "in_r²SCAN": {"start's_distance_from_the_void_Å": 0.6, "at_the_start": {"neighbours": {"Hf": {"count": 8, "shortest_Å": 2.6, "mean_Å": 3.07}, "N": {"count": 2, "shortest_Å": 2.13, "mean_Å": 2.18}}, "charge_e": -0.33, "volume_Å³": 19.7, "moment_μB": 0.0}, "host_atoms_displaced_over_1_Å_at_the_start": {}, "rise_in_the_cell's_pressure_on_insertion_GPa": 0.51, "estimated_change_at_a_relaxed_volume_eV": {"solution_energy": -0.01, "barrier": -0.01}, "at_the_top": {"neighbours": {"Hf": {"count": 5, "shortest_Å": 2.61, "mean_Å": 2.81}, "N": {"count": 1, "shortest_Å": 2.04, "mean_Å": 2.04}}, "charge_e": -0.06, "volume_Å³": 19.8, "moment_μB": 0.0, "cell's_moment_μB": 0.6}, "moving_most_across_the_top": "the guest", "at_the_end": {"neighbours": {"Hf": {"count": 6, "shortest_Å": 2.63, "mean_Å": 2.81}, "N": {"count": 2, "shortest_Å": 2.15, "mean_Å": 2.23}}, "charge_e": -0.49, "volume_Å³": 20.2, "moment_μB": 0.0}, "jump_Å": 3.57, "neighbours_left_behind": 8, "other_atoms_that_moved_over_1_Å": [], "band": [[0.0, 0.0], [0.6, 0.02], [1.3, 0.07], [1.8, 0.48], [2.2, 0.92], [2.7, 1.04], [3.1, 0.83], [3.5, 0.57], [3.6, 0.49]], "other_bands'_tops_eV": ["1.04", "1.22", "2.07 (unfinished)", "2.18 (unfinished)"], "moved_with_spin": false, "rise_in_the_cell's_pressure_from_start_to_top_GPa": 0.27}}, {"cell": 2, "top_over_the_element_eV": {"PBEsol": 1.62, "RPBE": 1.88}, "in_r²SCAN": {"start's_distance_from_the_void_Å": 1.5, "at_the_start": {"neighbours": {"Hf": {"count": 6, "shortest_Å": 2.63, "mean_Å": 2.81}, "N": {"count": 2, "shortest_Å": 2.15, "mean_Å": 2.23}}, "charge_e": -0.49, "volume_Å³": 20.2, "moment_μB": 0.0, "atoms_near": "N 1.56 1.44 0.38; N -0.30 0.40 2.26; Hf -0.85 -2.15 -1.24; Hf -0.32 2.35 1.34; Hf 2.51 0.17 -1.08; Hf 1.78 -0.20 2.09; N -0.73 -2.80 0.78; Hf -2.90 0.70 -0.41; Hf -1.65 -1.52 2.02; N -2.50 -0.87 -1.77; N -1.94 2.53 0.00; N 0.05 -1.36 -3.10; N -3.32 -0.48 1.17"}, "host_atoms_displaced_over_1_Å_at_the_start": {}, "rise_in_the_cell's_pressure_on_insertion_GPa": 0.75, "estimated_change_at_a_relaxed_volume_eV": {"solution_energy": -0.02, "barrier": 0.0}, "at_the_top": {"neighbours": {"Hf": {"count": 5, "shortest_Å": 2.61, "mean_Å": 2.81}, "N": {"count": 1, "shortest_Å": 2.04, "mean_Å": 2.04}}, "charge_e": -0.06, "volume_Å³": 19.9, "moment_μB": 0.0, "cell's_moment_μB": 0.5}, "moving_most_across_the_top": "the guest", "at_the_end": {"neighbours": {"Hf": {"count": 4, "shortest_Å": 2.64, "mean_Å": 2.73}, "N": {"count": 2, "shortest_Å": 2.03, "mean_Å": 2.1}}, "charge_e": 0.06, "volume_Å³": 17.9, "moment_μB": 0.0}, "jump_Å": 3.19, "neighbours_left_behind": 6, "other_atoms_that_moved_over_1_Å": [], "band": [[0.0, 0.0], [0.2, 0.08], [0.8, 0.36], [1.3, 0.55], [1.9, 0.43], [2.4, -0.06], [2.8, -0.42], [3.2, -0.47]], "other_bands'_tops_eV": ["0.55", "0.79 (unfinished)", "0.92 (unfinished)", "1.58 (unfinished)"], "moved_with_spin": false, "rise_in_the_cell's_pressure_from_start_to_top_GPa": 0.04}}, {"cell": 3, "doubts": ["Some of these results are doubtful; see the notes after them."], "top_over_the_element_eV": {"r²SCAN": 1.65, "PBEsol": 1.19, "RPBE": 1.63}, "host_settled_by_eV": {"r²SCAN": 0.12}, "in_r²SCAN": {"start's_distance_from_the_void_Å": 0.3, "at_the_start": {"neighbours": {"Hf": {"count": 6, "shortest_Å": 2.7, "mean_Å": 3.0}, "N": {"count": 3, "shortest_Å": 2.14, "mean_Å": 2.2}, "Si": {"count": 1, "shortest_Å": 2.73, "mean_Å": 2.73}}, "charge_e": 0.32, "volume_Å³": 14.4, "moment_μB": 0.0}, "host_atoms_displaced_over_1_Å_at_the_start": {}, "rise_in_the_cell's_pressure_on_insertion_GPa": -0.31, "estimated_change_at_a_relaxed_volume_eV": {"solution_energy": 0.0, "barrier": -0.01}, "at_the_top": {"neighbours": {"Hf": {"count": 4, "shortest_Å": 2.62, "mean_Å": 2.9}, "N": {"count": 2, "shortest_Å": 1.95, "mean_Å": 2.09}}, "charge_e": 0.19, "volume_Å³": 16.4, "moment_μB": 0.0, "atoms_near": "N 0.46 -0.95 -1.64; N 0.80 -1.60 1.32; Hf 0.03 2.52 0.75; N -2.61 -0.35 1.01; Hf 1.26 -2.50 -0.46; Hf 2.02 0.05 2.14; Si 2.75 -0.17 -1.19; N -1.05 -2.82 -0.84; Hf -1.41 -1.45 -2.50; Si -1.11 2.36 -1.89; N -0.98 1.75 2.72; N 1.74 2.15 2.00; N -1.59 0.97 -2.86; Hf -2.75 -2.23 0.28"}, "moving_most_across_the_top": "Si, 3.0 Å from the guest", "at_the_end": {"neighbours": {"Hf": {"count": 5, "shortest_Å": 2.76, "mean_Å": 2.95}, "N": {"count": 1, "shortest_Å": 1.91, "mean_Å": 1.91}, "Si": {"count": 1, "shortest_Å": 2.67, "mean_Å": 2.67}}, "charge_e": -0.06, "volume_Å³": 18.5, "moment_μB": 0.0}, "jump_Å": 2.19, "neighbours_left_behind": 5, "other_atoms_that_moved_over_1_Å": ["Si 2.0"], "band": [[0.0, 0.0], [0.3, 0.13], [0.6, 0.47], [0.7, 0.75], [0.7, 0.48], [0.9, 0.42], [1.4, 0.58], [1.9, 0.64], [2.1, 0.61], [2.2, 0.48]], "band's_warnings": ["neb_end_point"], "other_bands'_tops_eV": ["0.97", "2.04 (unfinished)", "2.32 (unfinished)"], "moved_with_spin": false, "rise_in_the_cell's_pressure_from_start_to_top_GPa": 0.73}, "notes_on_the_results": {"doubts": ["The motion across the top is chiefly that of other atoms, so the barrier of the hopping atom's own step may differ."]}}, {"cell": 3, "top_over_the_element_eV": {"r²SCAN": 2.31, "PBEsol": 2.16, "RPBE": 2.3}, "in_r²SCAN": {"start's_distance_from_the_void_Å": 1.9, "at_the_start": {"neighbours": {"Hf": {"count": 5, "shortest_Å": 2.73, "mean_Å": 3.04}, "N": {"count": 1, "shortest_Å": 1.99, "mean_Å": 1.99}, "Si": {"count": 1, "shortest_Å": 2.38, "mean_Å": 2.38}}, "charge_e": 0.0, "volume_Å³": 16.8, "moment_μB": 0.0, "atoms_near": "N 0.81 -1.45 -1.09; Si 1.32 1.70 -1.01; Hf -0.46 -0.49 2.65; Hf -0.96 2.43 1.01; N -0.43 -2.46 1.62; Si -2.89 0.55 0.76; Si 2.47 -1.77 -0.62; Hf -1.33 1.59 -2.34; N -2.65 1.69 -0.53; Hf 1.57 -0.37 -2.82; N 1.77 -0.70 2.68; Hf -0.08 -3.30 -0.33; N 3.40 -0.62 0.28"}, "host_atoms_displaced_over_1_Å_at_the_start": {"Hf": 1, "N": 1, "Si": 1}, "rise_in_the_cell's_pressure_on_insertion_GPa": 1.16, "estimated_change_at_a_relaxed_volume_eV": {"solution_energy": -0.03, "barrier": -0.05}, "at_the_top": {"neighbours": {"Hf": {"count": 4, "shortest_Å": 2.64, "mean_Å": 2.94}, "N": {"count": 2, "shortest_Å": 2.0, "mean_Å": 2.08}, "Si": {"count": 2, "shortest_Å": 2.16, "mean_Å": 2.4}}, "charge_e": -0.08, "volume_Å³": 16.2, "moment_μB": 0.0, "atoms_near": "N 1.52 0.07 1.31; N -0.81 1.93 0.50; Si -0.31 -0.17 -2.13; Si 1.71 -1.68 1.11; Hf -0.22 0.40 2.60; Hf -2.57 0.72 0.35; Hf 1.51 2.41 1.10; N 1.92 -2.34 -0.47; N 0.32 -2.38 1.92; Hf -1.88 -2.19 1.73; Hf 2.56 -0.96 -2.26; Hf -0.96 3.16 -1.31"}, "moving_most_across_the_top": "the guest", "at_the_end": {"neighbours": {"Hf": {"count": 5, "shortest_Å": 2.76, "mean_Å": 3.06}, "N": {"count": 2, "shortest_Å": 2.01, "mean_Å": 2.04}, "Si": {"count": 1, "shortest_Å": 2.18, "mean_Å": 2.18}}, "charge_e": 0.29, "volume_Å³": 14.5, "moment_μB": 0.0}, "jump_Å": 3.21, "neighbours_left_behind": 5, "other_atoms_that_moved_over_1_Å": ["Hf 1.8"], "band": [[0.0, 0.0], [0.2, 0.38], [0.2, 0.48], [0.4, 0.43], [1.1, 1.17], [1.9, 1.61], [2.4, 1.64], [2.9, 1.52], [3.3, 1.43], [3.2, 1.58], [3.2, 1.4]], "other_bands'_tops_eV": ["2.43 (unfinished)", "2.43 (unfinished)", "2.51 (unfinished)", "3.04 (unfinished)"], "moved_with_spin": false, "rise_in_the_cell's_pressure_from_start_to_top_GPa": 0.66}}], "run_times": ["a search for paths on the learned potential PET-MAD-S 1.6 (113 atoms): 3,209 s on 16 vCPUs (Intel Xeon).", "r²SCAN relaxations and elastic bands in our DFT code, for a guest in a void, 14 runs (113 atoms): 32 to 146 s each on one H100.", "searches for saddles and their ends with a learned potential, and not DFT, 7 runs (113 atoms): 24 to 104 s each on one shared H100.", "searches for lower electronic states, and single points in r²SCAN, PBEsol and RPBE, in our DFT code, 10 runs (112 to 113 atoms): 42 to 168 s each on one H100.", "a search for paths on the learned potential PET-MAD-S 1.6 (113 atoms): 1,608 s on 4 vCPUs (AMD EPYC).", "r²SCAN relaxation of an element's crystal in our DFT code (2 atoms): 9 s on 8 vCPUs (AMD EPYC).", "PBEsol relaxation of an element's crystal in our DFT code (2 atoms): 6 s on 8 vCPUs (AMD EPYC).", "RPBE relaxation of an element's crystal in our DFT code (2 atoms): 7 s on 8 vCPUs (AMD EPYC)."]}